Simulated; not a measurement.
{"property": "capture of carriers at a defect's level", "host": "α-quartz SiO₂", "formula": "SiO2", "space_group": "P3_221", "defect": "B on a site of Si next to an interstitial Cu", "symbol": "B_Si–Cu_i", "level": "(0/-1)", "series": ["Capture at the levels of B_Si–Cu_i in α-quartz SiO₂", "Capture at the (0/-1) level of B_Si in α-quartz SiO₂, alone and with a neighbouring defect", "Capture at the (0/-1) level of Cu_i in α-quartz SiO₂, alone and with a neighbouring defect"], "method": "Every value is calculated by DFT, and not measured, in our plane-wave PAW DFT code. Each is under its method's name: the screened hybrid HSE06; DD-r²SCAN, which is r²SCAN with a share of 1/ε∞ = 0.417 of unscreened exact exchange; the middle-range hybrid HISS; or plain r²SCAN, whose gap is too narrow. The cell has 144 sites, on r²SCAN's lattice, with one mean-value k-point and smooth cutoffs centred on 510 eV (HSE06 and HISS) and 540 eV (DD-r²SCAN and r²SCAN). Each charge's start came from a search of many sites, shapes and spins in r²SCAN and HSE06, on an earlier build. HSE06 relaxed those starts. To find two states that a downhill path joins, one charge's structure is then given the other charge and relaxed. Each method relaxed both states at those spins, and followed each along the line through the minima, with closed shells kept unpolarised. Lower electronic states were searched for at both minima's structures, and not at the other points. The points take a looser SCF tolerance than the default, which moved a test's energy by under 0.2 meV. Where the carrier leaves its orbital on the defect, the difference of the two curves is extended as a straight line. Levels have Kumagai and Oba's correction (Phys. Rev. B 89, 195205), and count from that method's own band edges. The ions beyond the cell are added, as a second vibration that a point charge displaces, to the relaxation energies, Huang–Rhys factors, light, barriers and cross-sections. Cross-sections follow Alkauskas, Yan and Van de Walle (Phys. Rev. B 90, 075202), on each method's anharmonic curves. All take HSE06's electron–phonon coupling with the bands within 26 meV of the edge, uncorrected for the cell's charge, and a point charge's Sommerfeld factor at HSE06's harmonic mean mass. That analysis is by our own code. There is no spin–orbit coupling, dispersion term, vibrational entropy or narrowing of the gap by vibrations.", "lab_check": {"result": "This kind missed most of the marks that were set before it was compared with measurements. Only its levels passed. The figures are HSE06's, mostly for Si, Ge and GaN, and no gate oxide or silicon nitride was checked.", "levels": "Passed in HSE06 and DD-r²SCAN, and missed in the other two. 55 of 57 were found, and missed by 0.13 eV on average (10% of the gap), and by up to 0.67. DD-r²SCAN's missed by 0.13, HISS's by 0.18 and r²SCAN's by 0.28. Differences within a host missed by 0.14 eV, which is 90% of their mean size, though those over 0.2 eV had the right sign in 93% of pairs. The only three in oxides (Ga₂O₃ and ZnO) were all about 0.4 eV too shallow (34 to 71% of their depth). HSE06's gaps of GaN and AlN are 8% too narrow, and the other hybrids' 5 to 16% too wide. Oxides' gaps may be further off.", "relaxation_energies": "Missed. 20 were too large by 0.17 eV on average (53% of the measured mean), as an offset and not a factor, and the other hybrids' were larger still. In GaN about 0.07 eV of that comes from how the measured ones are defined. Changes within a host were good to 28%, and those over 0.1 eV had the right sign in 96% of pairs. Ten phonon energies were 37% too low, largely as they leave out the ions beyond the cell.", "light": "Missed. All 16 energies were too low, by 0.45 eV on average (17%; DD-r²SCAN's missed by 12% and HISS's by 11%) and by up to 1.3 in ZnO, though changes over 0.2 eV within a host all had the right sign. Ten widths in GaN were within 11% on average, but their order was unreliable.", "cross_sections": "Missed badly. 30 of 44 got a value. The 16 that release under three times their relaxation energy were off by a median factor of 10, and by up to 10⁵. The other 14 were off by a median factor of about 6,000, and by up to 10¹⁰ or more, nearly all too low, as were all 7 at attractive centres.", "barriers": "Missed. The cross-sections' own had a value for only 11, which missed by 0.02 eV on average, or as much as their size. Of the 16 classical barriers on the curves, 8 were under 0.1 eV, and the rest were 0.12 to 2.3 eV. So a high barrier or a small cross-section here doesn't show that the real capture is slow."}, "known_error": "A random sample, of 69 levels of 25 defects, was repeated in HSE06 in a cell about twice as large, at one k-point. In gaps over 2 eV the levels moved by 0.3% of the gap on average, the relaxation energies by 1.5% of their mean and the barriers by 5% of theirs. In narrower gaps those were 1.3%, 7% and 27%, the last mostly in a few cases. Cross-sections typically moved under twofold, but at worst by over 10⁵ (in Ge). By the later, fuller set of those repeats, about one in nine distances between the minima, and one in seven Huang–Rhys factors, moved by 10% or more. Searching 26 crossings in all coordinates changed their barriers by about 20% of their mean, and lowered 5 by over 0.1 eV. In a small cell, VASP's HSE06 repeated 172 sums of the two relaxation energies to 0.3% of their mean in the wider gaps, and to 0.5% in the narrower. In one more it ended in another electronic state, and was 55% higher. A barrier that rests on an extended curve is rough. Searching 61 defects again, with three times the random moves, found a lower state at 7 of their 183 stable charges (4%).", "definitions": "Q is the mass-weighted distance along the straight line from the higher charge's minimum (x = 0) to the lower's (x = 1). A charge's relaxation energy is its energy at the other's structure above its own minimum. Its phonon energy is from the cell's curvature along Q about that minimum, and its Huang–Rhys factor counts the phonons in its relaxation. A barrier on the curves is the least classical energy at which the two states meet, with the carrier at its band's edge. Tunnelling or a crossing off the line can make a real activation energy far lower, and a repulsive centre's field adds to it. Marcus's is (released − λ)²/4λ, for the mean relaxation energy λ, where the two are within twofold. A capture is inverted if it releases more than the final charge's relaxation energy. Light's energies are vertical ones, between the level and that band's edge. They're given where they lie in the gap and both charges keep the carrier on the defect, and don't show that it glows. A width is at half height, for a Gaussian. It takes one vibration along the line for all those in the cell, and so is narrower than they would give wherever soft and stiff ones both take part. A cross-section is for direct capture by many phonons alone, into one final structure, and is the coefficient over √(3kT/m), with the density-of-states mass. It leaves out capture through excited or hydrogen-like states, other vibrations, Auger capture and light, so a real one can be far larger. The carrier is taken to be in its band, though many oxides trap holes by themselves. A host's atom between the sites, with an empty site beside it, has sometimes just swung aside by about 1 Å, with its bonds whole. A small v is a vacancy.", "notes_with_values_in_HSE06_unless_they_name_another_method": ["Some of these results are doubtful; see the notes after them."], "band_gap_eV": {"HSE06": 7.82, "DD-r²SCAN": 10.58, "HISS": 8.97, "r²SCAN": 6.61}, "level_above_valence_band_eV": {"HSE06": 7.15, "DD-r²SCAN": 9.14, "HISS": 8.12, "r²SCAN": 6.08}, "distance_between_the_minima_u½Å": {"HSE06": 5.17, "DD-r²SCAN": 5.15, "HISS": 5.17, "r²SCAN": 5.56}, "longest_move_of_an_atom_Å": {"HSE06": 0.51, "DD-r²SCAN": 0.53, "HISS": 0.52, "r²SCAN": 0.53}, "part_of_each_relaxation_energy_from_ions_beyond_the_cell_eV": 0.33, "states": [{"charge": 0, "net_spin_μB": 0, "structure_in_HSE06": "One B lies on a 4-fold site of Si, with 4 O at 1.42 to 1.53 Å and 1 Cu at 2.59 Å. One Cu lies between the sites, with 4 O at 2.02 to 2.31 Å and 1 B at 2.59 Å. Those two atoms are 2.59 Å apart.", "relaxation_energy_eV": {"HSE06": 2.97, "DD-r²SCAN": 3.29, "HISS": 3.25, "r²SCAN": 2.84}, "phonon_energy_meV": {"HSE06": 34, "DD-r²SCAN": 36, "HISS": 36, "r²SCAN": 32}, "Huang_Rhys_factor": {"HSE06": 79.0, "DD-r²SCAN": 84.0, "HISS": 84.0, "r²SCAN": 80.0}}, {"charge": -1, "net_spin_μB": 1, "structure_in_HSE06": "One B lies on a 4-fold site of Si, with 4 O at 1.43 to 1.51 Å. One Cu lies between the sites, with 4 O at 2.07 to 2.57 Å, 1 Si at 2.34 Å and 1 B at 2.66 Å. Those two atoms are 2.66 Å apart.", "relaxation_is_a_rough_one_from_an_extended_curve_in": "HSE06, DD-r²SCAN, HISS and r²SCAN", "relaxation_energy_eV": {"HSE06": 2.1, "DD-r²SCAN": 2.41, "HISS": 2.33, "r²SCAN": 2.62}, "phonon_energy_meV": {"HSE06": 32, "DD-r²SCAN": 33, "HISS": 33, "r²SCAN": 30}, "Huang_Rhys_factor": {"HSE06": 58.0, "DD-r²SCAN": 65.0, "HISS": 63.0, "r²SCAN": 80.0}}], "electron_capture": {"reaction": "B_Si–Cu_i(0) + e⁻ → B_Si–Cu_i(-1)", "centre": "neutral", "energy_released_eV": {"HSE06": 0.67, "DD-r²SCAN": 1.44, "HISS": 0.85, "r²SCAN": 0.53}, "barrier_rests_on_an_extended_curve_in": "HSE06, DD-r²SCAN, HISS and r²SCAN", "Marcus's_barrier_eV": {"HSE06": 0.34, "DD-r²SCAN": 0.17, "HISS": 0.34, "r²SCAN": 0.44}, "absorbed_light_that_frees_the_carrier_eV": {"HSE06": 3.64, "DD-r²SCAN": 4.73, "HISS": 4.1, "r²SCAN": 3.36}, "direct_multiphonon_cross_section_at_300_K_cm²": {"HSE06": 1.5e-18, "HISS": 2.7e-18, "r²SCAN": 3.8e-21}, "its_range_among_the_hybrids_in_decades": 0.3, "in_HSE06": {"coupling_eV_per_u½Å": 0.13, "coupling_taken_at": "B_Si–Cu_i(-1)", "Sommerfeld_factor_at_300_K": 1.0, "coefficient_at_300_K_cm³_per_s": 2.5e-11, "cross_section_cm²": {"150 K": 4.3e-22, "450 K": 4.2e-17}, "its_activation_energy_near_300_K_eV": 0.25}}, "hole_capture": {"reaction": "B_Si–Cu_i(-1) + h⁺ → B_Si–Cu_i(0)", "centre": "attractive", "energy_released_eV": {"HSE06": 7.15, "DD-r²SCAN": 9.14, "HISS": 8.12, "r²SCAN": 6.08}, "barrier_on_the_curves_eV": {"HSE06": "over 2.5", "DD-r²SCAN": "over 2.5", "HISS": "over 2.5", "r²SCAN": "over 2.5"}, "Marcus's_barrier_eV": {"HSE06": 2.1, "DD-r²SCAN": "over 2.5", "HISS": "over 2.5", "r²SCAN": 1.03}, "emitted_light_eV": {"HSE06": 4.18, "DD-r²SCAN": 5.85, "HISS": 4.87, "r²SCAN": 3.24}, "its_width_at_0_K_eV": {"HSE06": 0.72, "DD-r²SCAN": 0.77, "HISS": 0.76, "r²SCAN": 0.68}, "doubts_on_the_cross_section": "An attractive centre often captures much faster through its hydrogen-like states.", "direct_multiphonon_cross_section_at_300_K_cm²": {"HSE06": "under 1e-24", "HISS": "under 1e-24", "r²SCAN": "under 1e-24"}, "in_HSE06": {"coupling_eV_per_u½Å": 0.0077, "coupling_taken_at": "B_Si–Cu_i(-1)", "Sommerfeld_factor_at_300_K": 63.0}}, "agreement_between_methods": {"the_level_lies": {"in the gap's upper half": "HSE06, DD-r²SCAN, HISS and r²SCAN"}, "the_lower_barrier_on_the_curves_is": {"the electron's": "HSE06, DD-r²SCAN, HISS and r²SCAN"}, "the_electron's_capture_is": {"not inverted": "HSE06, DD-r²SCAN, HISS and r²SCAN"}, "the_hole's_capture_is": {"inverted": "HSE06, DD-r²SCAN, HISS and r²SCAN"}, "range_of_λ_among_the_hybrids_as_percent_of_its_mean": 12}, "atoms_in_HSE06": {"orbital_that_takes_the_carrier": "By Löwdin's projections at x = 0.4 and one k-point, which can make like atoms differ, it has 41% on Cu1 (mostly s), 11% on Si1 (mostly p), 8% on O5 (mostly p) and 6% on O6 (mostly p), and 6% on the half of the atoms that is furthest from the defect.", "columns": "atom | place at x = 0, in Å from the defect's middle | move to x = 1, in Å | moments at x = 0 and 1, in μB | Bader charges likewise", "nearest_atoms": ["B1 | 1.29 -0.04 0.11 | -0.06 0.01 -0.02 | 0.00 0.00 | 2.46 2.46", "Cu1 | -1.29 0.04 -0.11 | -0.13 -0.08 0.18 | 0.00 0.28 | 0.73 0.35", "O1 | 2.06 -0.59 1.17 | -0.03 -0.01 -0.04 | 0.00 0.00 | -1.66 -1.66", "O2 | 2.07 0.51 -0.95 | -0.04 0.02 -0.01 | 0.00 0.00 | -1.66 -1.66", "O3 | 0.33 0.98 0.68 | -0.04 -0.01 0.00 | 0.00 0.01 | -1.61 -1.62", "O4 | 0.34 -1.08 -0.48 | -0.05 0.03 -0.03 | 0.00 0.01 | -1.61 -1.62", "O5 | -3.04 0.65 -1.00 | -0.32 0.08 -0.40 | 0.00 0.15 | -1.65 -1.65", "O6 | -3.04 -0.70 1.20 | -0.34 -0.09 0.37 | 0.00 0.14 | -1.67 -1.65", "Si1 | -4.04 -0.04 0.11 | 0.29 0.01 -0.02 | 0.00 0.24 | 3.35 2.95"]}, "curves_in_HSE06": {"columns": "x | Q in u½Å | the cell's energy in eV above its own minimum, of B_Si–Cu_i(0) | of B_Si–Cu_i(-1). Brackets mark a point that the curve leaves out, as one charge's electrons are changing their state there or before it, and a dash one that wasn't obtained.", "points": ["-0.71 | -3.69 | 2.627 | (3.701)", "-0.55 | -2.82 | 1.427 | (2.539)", "-0.38 | -1.94 | 0.627 | (1.756)", "-0.21 | -1.06 | 0.175 | (1.296)", "0.00 | 0.00 | 0.000 | (1.055)", "0.20 | 1.03 | 0.138 | (0.960)", "0.40 | 2.07 | 0.509 | 0.761", "0.60 | 3.10 | 1.065 | 0.427", "0.80 | 4.14 | 1.776 | 0.123", "1.00 | 5.17 | 2.636 | 0.000", "1.22 | 6.30 | 3.757 | 0.171", "1.41 | 7.28 | 4.893 | 0.607", "1.61 | 8.35 | 6.325 | 1.401", "1.83 | 9.48 | 8.048 | 2.599"]}, "host_crystal": {"primitive_cell_Å": ["4.9192 0.0000 0.0000", "-2.4596 4.2602 0.0000", "0.0000 0.0000 5.4160"], "supercell_matrix": [[-2, 1, 0], [-2, -3, 0], [2, 1, 2]], "nearest_image_Å": 13, "means_over_directions_in_r²SCAN": {"optical_permittivity": 2.4, "static_permittivity": 4.5, "mean_longitudinal_optical_phonon_meV": 124}, "masses_of_one_band_and_valley_in_HSE06": {"electron": {"density_of_states": 0.49, "harmonic_mean": 0.49}, "hole": {"density_of_states": 4.2, "harmonic_mean": 3.0}}}, "notes_on_the_results": {"notes_with_values_in_HSE06_unless_they_name_another_method": ["B_Si–Cu_i(-1) is never the lowest charge (a negative U), by at least 0.54 eV: 0 and -2 are equal at 6.62 eV from the valence band's edge.", "In DD-r²SCAN an atom ended over 0.25 Å from its start, so the values are for another structure than HSE06's.", "In r²SCAN the bound on the hole's barrier holds only on this straight line. Two parabolas with the mean relaxation energy would cross at under half that height, so a bent path may be far lower.", "In r²SCAN the curves leave out one or more points at or between the minima, from where the energy or slope breaks from their trend, so barriers beyond that are less sure.", "A level that involves a strongly relaxed state can depend on the cell. "]}, "run_times": ["HSE06 relaxation and search for lower electronic states in our DFT code, 3 runs (145 atoms): 19 to 32 s each on one H100.", "HSE06 in our DFT code: both charges' relaxations, the points of both curves, and the searches for lower electronic states (145 atoms): 199 s on one H100.", "HSE06 relaxation of the perfect supercell, and band edges in the primitive cell, in our DFT code (144 atoms): 15 s on one H200.", "HSE06 electron–phonon couplings with the band edges in our DFT code (145 atoms): 83 s on one H100.", "DD-r²SCAN in our DFT code: both charges' relaxations, the points of both curves, and the searches for lower electronic states (145 atoms): 197 s on one H100.", "DD-r²SCAN relaxation of the perfect supercell, and band edges in the primitive cell, in our DFT code (144 atoms): 14 s on one H200.", "HISS in our DFT code: both charges' relaxations, the points of both curves, and the searches for lower electronic states (145 atoms): 191 s on one H100.", "HISS relaxation of the perfect supercell, and band edges in the primitive cell, in our DFT code (144 atoms): 24 s on one H200.", "r²SCAN in our DFT code: both charges' relaxations, the points of both curves, and the searches for lower electronic states (145 atoms): 760 s on 32 vCPUs (AMD EPYC 9755).", "r²SCAN relaxation of the perfect supercell, and band edges in the primitive cell, in our DFT code (144 atoms): 10 s on 32 vCPUs (AMD EPYC)."]}